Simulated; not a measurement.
{"formula": "Ni(IO3)2", "space_group": "P2_1", "property": "altermagnetism and spin splitting", "method": {"name": "r²SCAN", "program": "dft", "known_error": "Its classing of a given order agreed with a second analysis for all 137 antiferromagnets in our tests, so it is as sure as the calculated order and structure."}, "notes": ["The values leave out spin–orbit coupling.", "The remaining notes are on the crystal's structure and ground state.", "r²SCAN can choose the wrong magnetic order, or give one to a crystal that really has none."], "caution": "The crystal's structure or ground state is in some doubt; see the notes after the results.", "values": {"is_altermagnet": false, "largest_spin_moment_within_a_sphere_μB": 1.65, "best_other_order_less_best_altermagnet_meV_per_magnetic_atom": -1.5}, "structure": {"cell": {"a": 5.424, "b": 5.169, "c": 9.317, "beta": 90.19}, "sites": [["Ni", "2a", 0.2328, 0, 0.2458], ["I", "2a", 0.2612, 0.4258, 0.5682], ["I", "2a", 0.2693, 0.9056, 0.9004], ["O", "2a", 0.0182, 0.7621, 0.3708], ["O", "2a", 0.0891, 0.7067, 0.7764], ["O", "2a", 0.1519, 0.7804, 0.0697], ["O", "2a", 0.3375, 0.2061, 0.4214], ["O", "2a", 0.4432, 0.2208, 0.1048], ["O", "2a", 0.4718, 0.2784, 0.6982]], "relaxed_in": "r²SCAN", "starting_structure": "a calculated one from the Alexandria database"}, "ground_state": {"method": "r²SCAN", "program": "dft", "energy_above_hull_meV_per_atom": 0, "magnetic_order": "antiferromagnetic"}, "notes_on_the_results": {"notes": ["In the calculated order, spins are parallel out to 5.83 Å, and opposed in all of the Ni–Ni pairs at 5.96 Å and in none at 6.01 Å. The real crystal's pattern can be another.", "It isn't an altermagnet, since a translation takes one spin's atoms to the other's, which makes the two spins' bands the same at every k-point. Of the orders that were searched, the best altermagnet lies 1.5 meV per Ni higher. That compares the best order of each sort on the structure and k-points of the search's rougher runs, and so leaves out what each gains by relaxing.", "The remaining notes are on the crystal's structure and ground state.", "Without a U, the gap in r²SCAN of a compound with moments on an open d shell can be several times too narrow."]}}